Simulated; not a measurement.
{"formula": "Ag2CdSiTeSe3", "space_group": "Cm", "property": "self-trapping of a carrier as a small polaron", "of": {"carrier": "hole"}, "method": {"name": "r²SCAN+rVV10 supercell at one k-point, searched from several distortions in PBEsol, with the carrier's self-interaction avoided by taking its energy from an orbital of the distorted, neutral cell and its forces from a run with a twentieth of it", "program": "VASP 6.6.1, with our DFT code for the permittivities", "known_error": "In 34 cases in oxides and halides, of which only three were free holes, it agreed with measurement on whether a carrier traps itself."}, "notes": ["A starting distortion around a single atom was calculated for Ag, Se and Te, and for no other element.", "Only a few of the crystal's bonds and sites were distorted, so a trap elsewhere isn't ruled out.", "The values leave out spin–orbit coupling.", "The remaining notes are on the crystal's structure and ground state.", "r²SCAN+rVV10 puts Cu's and Ag's filled d levels too high, so such a compound's gap is typically 0.6 to 1.1 eV too narrow, and can close."], "structure": {"cell": {"a": 8.453, "b": 8.272, "c": 7.328, "beta": 124.04}, "sites": [["Ag", "4b", 0, 0.2284, 0], ["Cd", "2a", 0.4725, 0, 0.4823], ["Si", "2a", 0.965, 0, 0.4795], ["Te", "2a", 0.3234, 0, 0.7419], ["Se", "2a", 0.8543, 0, 0.7006], ["Se", "4b", 0.3675, 0.2787, 0.2518]], "relaxed_in": "r²SCAN+rVV10", "starting_structure": "a calculated one from the Open Quantum Materials Database"}, "values": {"trapping_energy_eV": 0.0}, "ground_state": {"method": "r²SCAN+rVV10", "program": "our DFT code", "energy_above_hull_meV_per_atom": 62, "magnetic_order": "none"}, "notes_on_the_results": {"notes": ["The supercell has 48 atoms, and its images lie 11.1 Å apart. In that cell, at one mean-value k-point, away from Γ, VASP relaxed seven starting distortions with PBEsol, in which none bound the hole, and then the likeliest of them with r²SCAN+rVV10. In r²SCAN+rVV10, at that k-point, the undistorted cell's highest filled orbital is 35% on Ag, 33% on Se and 31% on Te, counting only what lies within spheres about the atoms.", "No self-trapped hole was found. From the likeliest starting structure it spread too far to count as localised in both functionals, even when the forces that it exerts on the atoms were artificially increased. So the trapping energy is given as 0. A large polaron, wider than the cell, isn't ruled out."]}, "run_times": {"this_property": ["Our DFT code, r²SCAN single point, 2 runs (8 atoms): 11 s (45 k-points) and 22 s (180 k-points) on 4 vCPUs (AMD EPYC).", "Our DFT code, r²SCAN single point with band energies (8 atoms, 120 k-points, bands at 195 k-points): 22 s on 16 vCPUs (AMD EPYC).", "Our DFT code, r²SCAN single point with band energies, 2 runs (8 atoms, 120 k-points, bands at 15 k-points): 28 to 32 s each on 4 vCPUs (Intel Xeon).", "Our DFT code, r²SCAN DFPT Γ-point phonons, permittivity and Born charges with their ground state (8 atoms, 180 k-points, further k-points of its own for the field's response): 2.6 min on 16 vCPUs (AMD EPYC)."]}}